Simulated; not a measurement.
{"formula": "KEuGeS4", "space_group": "P2_1", "property": "relaxed structure and ground state", "method": {"name": "r²SCAN0", "program": "dft", "in_general": "The crystal is relaxed with density functional theory in a plane-wave PAW code, using r²SCAN0, a hybrid of r²SCAN with a quarter of exact exchange, with spin. DFT starts from a learned potential's guess (PET-MAD or PET-OMat) where that lies near the starting structure, and from the starting structure too where the guess goes far. A few collinear magnetic orders are tried wherever a moment survives, and the relaxation keeps the starting symmetry unless such an order lowers it. All this is at 0 K, for perfectly ordered crystals, without zero-point energy, spin–orbit coupling, a Hubbard U or long-range dispersion forces. Here r²SCAN relaxes each crystal first and searches its magnetic orders. r²SCAN0 then relaxes it again on a coarser k-mesh, and its energy is corrected to the usual mesh by the change that r²SCAN shows between the two. In HSE06, where we tested it, that leaves an error of about 2 meV per atom in an insulator, and up to 20 in a metal. Where both functionals give a crystal no moments and a gap of over 0.15 eV, and r²SCAN shows that the coarser mesh displaces its structure, that is corrected in the same way."}, "notes": ["Eu's 4f electrons are in the valence. Functionals often place such levels poorly, and we haven't tested r²SCAN0 on them."], "caution": "Some of these results are doubtful; see the notes after them.", "structure": {"cell": {"a": 6.584, "b": 6.717, "c": 8.615, "beta": 107.17}, "sites": [["K", "2a", 0.2345, 0, 0.4361], ["Eu", "2a", 0.2682, 0.9772, 0.9459], ["Ge", "2a", 0.2758, 0.5182, 0.1768], ["S", "2a", 0.0711, 0.5783, 0.9286], ["S", "2a", 0.0763, 0.5229, 0.3375], ["S", "2a", 0.4794, 0.2525, 0.7776], ["S", "2a", 0.4737, 0.2491, 0.2032]], "relaxed_in": "r²SCAN0", "starting_structure": "a measured one from the Crystallography Open Database", "before_relaxation": {"space_group": "P2_1", "cell": {"a": 6.51, "b": 6.649, "c": 8.603, "beta": 107.8}, "sites": [["K", "2a", 0.2329, 0, 0.4361], ["Eu", "2a", 0.2698, 0.9822, 0.9475], ["Ge", "2a", 0.2792, 0.5165, 0.1792], ["S", "2a", 0.0729, 0.5746, 0.927], ["S", "2a", 0.0792, 0.5187, 0.3411], ["S", "2a", 0.4741, 0.2554, 0.7753], ["S", "2a", 0.4843, 0.2459, 0.2084]]}}, "values": {"volume_Å3_per_atom": 26.0, "density_g_per_cm3": 3.58, "formation_energy_eV_per_atom": -1.326, "band_gap_eV": 2.07, "least_direct_gap_eV": 2.1, "magnetic_order": "ferromagnetic", "net_spin_moment_μB_per_formula_unit": 6.0, "largest_atomic_spin_moment_μB": 6.11}, "measured": ["Measured at 167 K: a = 6.510 Å, b = 6.649 Å, c = 8.603 Å and β = 107.80° (Evenson and Dorhout, Inorganic Chemistry, 2001; COD 4319635). The relaxed volume is 2.7% larger. In the measured cell, the relaxed fractional coordinates put every atom within 0.08 Å of its measured place."], "notes_on_the_results": {"notes": ["Relaxed KEuGeS₄: space group P2_1, 14 atoms in the primitive cell, 26.00 Å³ per atom, 3.58 g/cm³", "Neighbours: K has 8 S at 3.22 to 3.69 Å [1 more S at 4.38 Å]. Eu has 7 S at 2.82 to 2.96 Å. Ge has 4 S (1 at 2.17 and 3 at 2.20 Å) [GeS₄ tetrahedron, angles 101 to 115°]. S1 has 1 Ge at 2.20 Å, 2 Eu at 2.84 and 2.96 Å and 1 K at 3.24 Å. S2 has 1 Ge at 2.17 Å, 1 Eu at 2.82 Å and 3 K (1 at 3.22, 1 at 3.40 and 1 at 3.69 Å). S3 and S4 have 1 Ge at 2.20 Å, 2 Eu at 2.86 to 2.94 Å and 2 K at 3.34 to 3.56 Å. The shortest Eu–Ge distance is 3.43 Å and K–Ge 3.90 Å.", "Formation energy: −1.326 eV per atom, from bcc K (space group Im-3m), distorted bcc Eu (space group Cmme, antiferromagnetic in the lowest state that our search found in r²SCAN0), Ge (space group Fd-3m) and orthorhombic S₈ (space group Fddd).", "A moment of about 6 μB marks Eu as trivalent, or nearly so. The real trivalent ion has no moment in its ground state, since its orbital moment, which is left out here, cancels its spin. Functionals also tend to put its one empty majority-spin 4f level too low, which can make a gap far too narrow.", "Magnetism: ferromagnetic, with a net moment of 6.00 μB per formula unit (μ₀M = 0.384 T). The moments within atomic spheres, whose radii are about 0.4 of each atom's shortest bond and so grow with it, are Eu 6.11, S1 −0.03, S3 −0.03, S4 −0.04 μB. r²SCAN searched the magnetic orders from ten collinear starts, and its best with opposed spins was then relaxed in r²SCAN0, as were parallel spins. In r²SCAN0 it lies 0.0 meV per Eu below them, which is too little to rank them. r²SCAN ranked the orders without a gap, which changes the couplings, so an order that wasn't tried in r²SCAN0 may lie lower. In r²SCAN itself, the best order with opposed spins lies 0.6 meV per Eu above parallel spins.", "r²SCAN0 began from r²SCAN's result, and ran on a coarser k-mesh. r²SCAN makes this crystal a metal, unlike r²SCAN0, so it can't correct the energy for that mesh, which may leave it off by a few meV per atom.", "r²SCAN had relaxed the crystal to 26.49 Å³ per atom.", "The first relaxation, in r²SCAN, ended with no gap, so r²SCAN0 was also started from the starting structure. That start ended within 4 meV per atom of the first, which is too near to rank them on these k-meshes. The first one's result is given.", "Band gap (r²SCAN0): 2.07 eV, indirect, from Γ to a point near k = (0, 0.27, 0.5). Both edges belong to the majority spin. The least direct gap within one spin is 2.10 eV, at a point near k = (0.02, 0, −0.46). Here k is in the reciprocal axes of the conventional cell. On this structure r²SCAN has no gap."], "on_the_method": {"caveats": ["A moment of about 6 μB marks Eu as trivalent, or nearly so. The real trivalent ion has no moment in its ground state, since its orbital moment, which is left out here, cancels its spin. Functionals also tend to put its one empty majority-spin 4f level too low, which can make a gap far too narrow."]}}, "run_times": {"this_calculation": ["r²SCAN single point, 4 runs (14 atoms, spin-polarised): from 51 s to 96 s (both of those: 24 k-points) on 4 vCPUs, summing to 4.8 min.", "r²SCAN single point, 37 runs (spin-polarised): from 24 s (14 atoms, 90 k-points, light settings) to 8.7 min (28 atoms, 120 k-points) on 16 vCPUs, summing to 61 min.", "r²SCAN relaxation (14 atoms, 96 k-points, spin-polarised, 6 steps): 2.5 min on 16 vCPUs (AMD EPYC).", "r²SCAN+U single point, 4 runs (14 atoms, 24 k-points, spin-polarised): 44 s to 2.0 min each on 4 vCPUs, summing to 5.4 min.", "r²SCAN+U single point, 34 runs (spin-polarised): from 33 s (28 atoms, 48 k-points, light settings) to 9.7 min (28 atoms, 120 k-points) on 16 vCPUs, summing to 59 min.", "r²SCAN+U search for the lowest filling of the orbitals, 2 runs (14 atoms, 12 k-points, spin-polarised, light settings): 95 s to 2.8 min each on 4 vCPUs.", "r²SCAN+U search for the lowest filling of the orbitals, 2 runs (28 atoms, 9 k-points, spin-polarised, light settings): 52 to 57 s each on 16 vCPUs (AMD EPYC).", "r²SCAN0 single point, 4 runs (14 atoms, 36 k-points, spin-polarised): 16 to 21 min each on 16 vCPUs, summing to 76 min.", "r²SCAN0 single point, 5 runs (spin-polarised): from 20 min to 32 min (both of those: 28 atoms, 18 k-points) on 32 vCPUs, summing to 2.0 h.", "PBEsol+U single point, 8 runs (spin-polarised): from 17 s (14 atoms, 12 k-points) to 1.7 min (28 atoms, 9 k-points) on 4 vCPUs, summing to 6.7 min.", "PBEsol+U search for the lowest filling of the orbitals, 4 runs (spin-polarised, light settings): from 2.2 min (14 atoms, 12 k-points) to 22 min (28 atoms, 9 k-points) on 4 vCPUs, summing to 38 min.", "r²SCAN0 relaxation, 2 runs (14 atoms, 36 k-points, spin-polarised): 74 min (6 steps) and 2.4 h (7 steps) on 16 vCPUs (Intel Xeon).", "r²SCAN0 relaxation, 2 runs (28 atoms, 18 k-points, spin-polarised): 1.9 h (7 steps) and 1.9 h (6 steps) on 32 vCPUs (AMD EPYC).", "r²SCAN single point with band energies, 3 runs (14 atoms, 240 k-points, spin-polarised): from 97 s (bands at 30 k-points) to 2.8 min (bands at 192 k-points) on 16 vCPUs (AMD EPYC), summing to 6.1 min.", "r²SCAN0 single point with band energies (14 atoms, 54 k-points, bands at 5 k-points, spin-polarised): 9.0 min on 32 vCPUs (AMD EPYC).", "Together these used 306 vCPU-hours."]}}